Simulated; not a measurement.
{"material": "amorphous SiO₂/largely crystalline HfO₂ with an oxide layer of 50% Ge and 50% Lu", "family": "dipole layers between amorphous silica and largely crystalline hafnia", "design": {"dopant": "Ge", "codopant": "Lu", "share": 50}, "added_cations_1e14_per_cm2": {"Ge": 3.63, "Lu": 3.63}, "method": "Learned potentials made this structure. NEP89 quenched the two films, and PET-MAD relaxed them, and then, with every mass set to 25 u, melted the middle of the stack at 5000 K, held it at 3200 K for 4.5 ps, cooled it to 1400 K in 9 ps and then to 100 K, and relaxed it. r²SCAN at 500 eV (PAW, Γ point, dipole correction) then relaxed it for up to 12 steps, towards 0.12 eV/Å. Atoms tagged 0 stayed where the potentials put them, and those tagged 2 moved as one body. The undoped stacks' and crystalline oxides' values were calculated beforehand in the DFT code, with the same PAW files. A threshold shift is the vacuum step of a blank, which is the same stack with a layer of HfO₂, less this stack's.", "check_against_measurements": "This method missed its check: for six elements, differences between mean shifts were 0.32 V off, where 0.25 was allowed and predicting no change gives 0.44. That supports a large change's direction, and not its size. The other quantities are unchecked. No measured shift was compared for Ge. No measured shift was compared for Lu.", "limits": "There is no silicon channel, gate metal or fixed charge, and the layer was put at the interface by hand. The potentials have no explicit long-range electrostatics. PET-MAD's energies favour large dipoles more than r²SCAN's do, so it probably exaggerates differences between layers. The slab's free faces can set its gap. The melt's height is fixed by an assumed volume for each oxide, which the added thickness mostly repeats.", "note": "This is one small glass. Its step scatters from glass to glass by 0.6 to 1.2 V, depending on the layer, so only the mean of many is a prediction. A state's shares are as the DFT code divides it among the atoms, and another division would give other shares.", "zero_of_the_shifts": "The blank only adds HfO₂ to HfO₂, which should shift nothing, yet its vacuum step lies 0.26 ± 0.05 V from that of the stack with no layer, for an unknown cause. So the zero of these shifts is unsure by about that much, and those from the blank were mostly more negative than the measured ones. This layer's mean shift is negative from the blank and positive from the stack with no layer, so the calculation doesn't show which way it moves a threshold.", "threshold_shift_of_all_cells_V": {"mean": -0.124, "standard_error": 0.075, "cells": 124, "mean_from_the_stack_with_no_layer": 0.142}, "r2SCAN": {"vacuum_step_hafnia_less_silica_eV": -1.379, "slab_gap_eV": 3.818, "highest_filled_state_shares": {"Si": 0.01, "O": 0.9, "Hf": 0.0, "Lu": 0.07, "Ge": 0.01}, "lowest_empty_state_shares": {"Si": 0.0, "O": 0.48, "Hf": 0.36, "Lu": 0.0, "Ge": 0.16}, "threshold_shift_V": -0.763, "largest_force_left_eV_per_angstrom": 0.039, "dopants": {"Ge": {"effective_coordination_number": 4.6, "oxygen_bond_angstrom": 1.816, "share_of_its_oxygens_on_Si": 0.16, "share_of_its_oxygens_on_Hf": 0.68}, "Lu": {"effective_coordination_number": 4.77, "oxygen_bond_angstrom": 2.178, "share_of_its_oxygens_on_Si": 0.5, "share_of_its_oxygens_on_Hf": 0.39}}, "Si_O_Si_bridges": 41, "oxygens_on_one_Si": 14, "O_O_bonds": 0}, "structure_from_the_learned_potentials": {"cell_angstrom": [10.5, 10.5, 29.0], "elements": "Si Si O O O Si O Si Si O O Si O O Si O O O O O O Si O O Si Si Si Si O O O Si O O O O Si O Si O O O O O Si O O O Si O O Si O Si O O Si O O O Si O Si O O O O O Si O Si O Hf O Hf O O O O O O O O O Hf Hf Hf Hf O O O O O O O Hf Hf Hf O O O O O Hf Hf O O O O Hf O Hf O O O Hf O Hf Hf O Hf O O Hf O O O O Hf Hf Hf O Hf O O O O O Hf O Hf O O O O Lu Ge Ge Ge O O O Lu O O Lu O Lu O O O O O O O Ge", "tags": "1101001110111000010010110100001001100010000000110111110001011111001110111111111111212121212221121122212222212222121221221212122121211121211112221111111111111111111111", "positions_angstrom": [[9.513, 7.375, 14.711], [5.757, 7.514, 9.478], [6.332, 1.3, 5.135], [0.914, 6.246, 12.112], [5.314, 8.679, 8.343], [4.929, 1.329, 5.989], [3.578, 0.208, 12.436], [8.949, 3.97, 10.344], [0.167, 9.265, 10.46], [9.841, 3.925, 6.862], [2.006, 10.153, 15.652], [0.345, 2.472, 14.116], [0.476, 7.742, 9.928], [1.359, 10.039, 5.382], [8.41, 9.022, 7.329], [3.289, 8.158, 5.562], [5.456, 6.79, 6.358], [9.238, 9.146, 11.256], [3.045, 9.826, 7.575], [9.927, 9.384, 6.9], [4.472, 6.642, 9.941], [8.284, 3.799, 7.324], [1.926, 1.583, 10.678], [8.425, 10.266, 16.21], [10.483, 0.13, 6.027], [1.037, 5.416, 13.52], [7.74, 1.018, 5.91], [6.879, 6.454, 7.053], [4.402, 2.863, 6.069], [0.426, 1.409, 6.897], [0.06, 0.199, 9.633], [3.821, 6.833, 6.341], [3.861, 0.31, 5.299], [5.841, 0.535, 16.908], [3.62, 1.62, 15.88], [8.003, 7.577, 6.724], [0.567, 2.962, 7.288], [3.082, 6.84, 7.82], [0.425, 1.779, 10.039], [7.867, 2.301, 6.896], [8.279, 9.181, 8.921], [9.19, 0.723, 5.156], [6.716, 6.516, 8.672], [3.444, 5.372, 5.715], [4.472, 10.071, 8.348], [1.948, 3.514, 6.714], [9.42, 2.63, 20.194], [3.927, 10.435, 9.863], [2.856, 9.693, 5.945], [7.996, 4.312, 11.569], [7.972, 7.136, 14.149], [3.411, 5.815, 9.01], [6.612, 8.164, 10.733], [4.899, 1.873, 16.809], [8.104, 3.951, 8.916], [0.556, 2.949, 8.907], [3.469, 4.04, 6.664], [2.554, 5.664, 14.036], [7.447, 10.14, 6.691], [9.342, 2.642, 14.64], [2.066, 1.199, 16.204], [9.686, 2.534, 10.796], [0.717, 6.201, 10.506], [9.991, 5.223, 10.158], [3.98, 4.497, 8.169], [5.157, 0.792, 7.523], [2.071, 5.563, 9.856], [7.029, 0.168, 11.025], [2.809, 0.254, 11.029], [7.414, 4.981, 6.628], [7.786, 9.39, 10.487], [1.585, 9.572, 11.324], [7.775, 6.782, 19.707], [9.448, 0.281, 19.044], [7.666, 1.298, 19.746], [7.709, 8.536, 18.562], [9.806, 5.939, 19.002], [5.719, 5.776, 12.185], [4.02, 7.707, 18.071], [0.678, 8.334, 18.179], [9.546, 7.939, 20.263], [5.989, 0.107, 19.642], [2.387, 9.579, 23.856], [7.726, 2.52, 18.182], [2.385, 2.895, 22.331], [2.564, 4.05, 18.439], [5.884, 8.144, 22.336], [9.277, 9.193, 17.628], [4.135, 6.741, 21.85], [2.466, 2.715, 20.123], [9.386, 9.575, 23.861], [7.634, 9.263, 22.044], [2.384, 1.519, 23.803], [4.203, 2.373, 18.234], [5.778, 7.752, 20.135], [4.137, 0.23, 23.428], [2.437, 8.931, 17.379], [9.275, 4.023, 18.516], [2.385, 6.77, 23.806], [0.635, 9.262, 22.04], [0.638, 6.742, 21.849], [6.271, 8.623, 16.381], [0.635, 4.013, 22.038], [5.885, 2.896, 22.331], [7.636, 0.228, 23.429], [2.383, 4.328, 23.857], [7.634, 6.743, 21.85], [2.245, 7.902, 20.243], [4.134, 1.492, 21.847], [7.636, 5.479, 23.429], [0.638, 1.491, 21.845], [9.385, 2.895, 22.33], [8.249, 4.551, 16.798], [5.886, 4.324, 23.86], [6.022, 2.702, 20.194], [4.135, 5.479, 23.431], [7.636, 1.491, 21.846], [5.646, 9.039, 18.268], [0.636, 5.478, 23.428], [9.386, 6.766, 23.803], [0.718, 1.426, 19.595], [4.136, 4.013, 22.042], [2.604, 7.649, 15.885], [9.385, 8.145, 22.335], [7.706, 4.754, 19.655], [4.138, 9.265, 22.039], [9.385, 1.515, 23.799], [0.655, 3.275, 18.322], [2.386, 8.146, 22.333], [3.929, 1.017, 19.805], [0.636, 0.23, 23.427], [3.112, 4.893, 16.718], [3.891, 6.695, 19.764], [7.021, 4.41, 14.229], [5.885, 9.573, 23.865], [1.939, 5.75, 19.285], [9.386, 4.326, 23.858], [2.191, 0.2, 20.148], [6.128, 4.027, 18.588], [4.356, 4.81, 19.294], [7.634, 3.041, 15.432], [5.886, 1.513, 23.798], [7.636, 4.013, 22.041], [5.882, 6.764, 23.806], [1.576, 0.873, 17.717], [6.081, 7.414, 13.332], [3.406, 6.132, 15.5], [6.498, 4.287, 12.494], [0.618, 7.067, 19.71], [5.775, 3.238, 16.585], [6.719, 1.361, 14.646], [10.388, 6.002, 14.512], [7.092, 6.43, 16.149], [9.13, 7.525, 16.322], [1.225, 2.356, 15.506], [5.763, 0.803, 12.613], [6.425, 6.141, 18.138], [1.415, 9.779, 13.612], [0.8, 3.824, 13.319], [3.877, 10.117, 18.24], [5.675, 2.812, 12.281], [0.613, 1.109, 13.321], [6.163, 9.529, 13.91], [10.326, 8.607, 14.119], [5.098, 6.461, 15.068], [6.775, 10.197, 15.476]]}, "structure_after_r2SCAN": {"cell_angstrom": [10.5, 10.5, 29.0], "elements": "Si Si O O O Si O Si Si O O Si O O Si O O O O O O Si O O Si Si Si Si O O O Si O O O O Si O Si O O O O O Si O O O Si O O Si O Si O O Si O O O Si O Si O O O O O Si O Si O Hf O Hf O O O O O O O O O Hf Hf Hf Hf O O O O O O O Hf Hf Hf O O O O O Hf Hf O O O O Hf O Hf O O O Hf O Hf Hf O Hf O O Hf O O O O Hf Hf Hf O Hf O O O O O Hf O Hf O O O O Lu Ge Ge Ge O O O Lu O O Lu O Lu O O O O O O O Ge", "tags": "1101001110111000010010110100001001100010000000110111110001011111001110111111111111212121212221121122212222212222121221221212122121211121211112221111111111111111111111", "positions_angstrom": [[9.641, 7.458, 14.606], [5.759, 7.521, 9.471], [6.332, 1.3, 5.135], [0.908, 6.366, 12.03], [5.314, 8.679, 8.343], [4.929, 1.329, 5.989], [3.593, 0.238, 12.4], [8.982, 4.016, 10.319], [0.172, 9.294, 10.435], [9.841, 3.925, 6.862], [2.12, 10.338, 15.568], [0.451, 2.575, 13.946], [0.468, 7.794, 9.842], [1.359, 10.039, 5.382], [8.41, 9.022, 7.329], [3.289, 8.158, 5.562], [5.456, 6.79, 6.358], [9.246, 9.154, 11.242], [3.045, 9.826, 7.575], [9.927, 9.384, 6.9], [4.464, 6.67, 9.927], [8.284, 3.799, 7.324], [1.96, 1.611, 10.624], [8.547, 10.422, 16.064], [10.483, 0.13, 6.027], [1.123, 5.516, 13.407], [7.74, 1.018, 5.91], [6.879, 6.454, 7.053], [4.402, 2.863, 6.069], [0.426, 1.409, 6.897], [0.03, 0.244, 9.65], [3.821, 6.833, 6.341], [3.861, 0.31, 5.299], [5.938, 0.685, 16.741], [3.732, 1.82, 15.692], [8.003, 7.577, 6.724], [0.567, 2.962, 7.288], [3.082, 6.84, 7.82], [0.431, 1.81, 10.055], [7.867, 2.301, 6.896], [8.279, 9.181, 8.921], [9.19, 0.723, 5.156], [6.716, 6.516, 8.672], [3.444, 5.372, 5.715], [4.472, 10.071, 8.348], [1.948, 3.514, 6.714], [9.541, 2.805, 20.013], [3.963, 10.454, 9.858], [2.856, 9.693, 5.945], [8.055, 4.399, 11.548], [8.123, 7.247, 13.982], [3.416, 5.818, 9.006], [6.618, 8.208, 10.723], [5.018, 2.04, 16.626], [8.104, 3.951, 8.916], [0.556, 2.949, 8.907], [3.469, 4.04, 6.664], [2.648, 5.796, 13.877], [7.447, 10.14, 6.691], [9.432, 2.753, 14.414], [2.19, 1.398, 16.063], [9.718, 2.593, 10.824], [0.714, 6.261, 10.431], [9.998, 5.276, 10.077], [3.98, 4.497, 8.169], [5.157, 0.792, 7.523], [2.064, 5.582, 9.827], [7.062, 0.229, 10.944], [2.824, 0.284, 10.988], [7.414, 4.981, 6.628], [7.81, 9.427, 10.466], [1.616, 9.593, 11.258], [7.913, 6.93, 19.525], [9.577, 0.448, 18.865], [7.804, 1.46, 19.56], [7.832, 8.695, 18.4], [9.921, 6.098, 18.846], [5.776, 5.881, 12.052], [4.161, 7.851, 17.874], [0.813, 8.471, 17.983], [9.688, 8.121, 20.07], [6.128, 0.278, 19.461], [2.522, 9.753, 23.67], [7.85, 2.677, 17.994], [2.52, 3.068, 22.144], [2.676, 4.229, 18.26], [6.02, 8.317, 22.15], [9.399, 9.334, 17.47], [4.27, 6.914, 21.664], [2.599, 2.89, 19.941], [9.522, 9.749, 23.675], [7.77, 9.436, 21.857], [2.52, 1.692, 23.617], [4.339, 2.536, 18.056], [5.902, 7.918, 19.956], [4.272, 0.403, 23.242], [2.588, 9.075, 17.223], [9.393, 4.194, 18.333], [2.521, 6.943, 23.62], [0.77, 9.436, 21.854], [0.773, 6.915, 21.663], [6.403, 8.768, 16.227], [0.77, 4.186, 21.852], [6.02, 3.069, 22.145], [7.772, 0.402, 23.243], [2.518, 4.501, 23.671], [7.769, 6.916, 21.664], [2.386, 8.078, 20.044], [4.269, 1.665, 21.661], [7.771, 5.652, 23.243], [0.773, 1.664, 21.659], [9.521, 3.068, 22.144], [8.391, 4.695, 16.611], [6.022, 4.497, 23.674], [6.151, 2.873, 20.015], [4.27, 5.652, 23.245], [7.772, 1.664, 21.66], [5.779, 9.195, 18.1], [0.771, 5.652, 23.242], [9.521, 6.939, 23.617], [0.847, 1.604, 19.427], [4.271, 4.187, 21.856], [2.752, 7.861, 15.656], [9.521, 8.318, 22.148], [7.818, 4.915, 19.47], [4.274, 9.439, 21.853], [9.521, 1.688, 23.613], [0.774, 3.479, 18.157], [2.522, 8.319, 22.147], [4.054, 1.184, 19.625], [0.772, 0.403, 23.24], [3.233, 5.094, 16.548], [4.031, 6.862, 19.58], [7.087, 4.558, 14.139], [6.02, 9.746, 23.679], [2.065, 5.925, 19.101], [9.521, 4.499, 23.672], [2.314, 0.376, 19.992], [6.23, 4.185, 18.411], [4.469, 4.975, 19.126], [7.767, 3.173, 15.283], [6.022, 1.687, 23.612], [7.771, 4.187, 21.854], [6.018, 6.938, 23.62], [1.749, 1.134, 17.594], [6.247, 7.564, 13.113], [3.523, 6.312, 15.309], [6.534, 4.402, 12.42], [0.751, 7.241, 19.514], [5.901, 3.398, 16.417], [6.82, 1.501, 14.506], [10.507, 6.07, 14.457], [7.18, 6.533, 15.956], [9.215, 7.645, 16.197], [1.296, 2.507, 15.359], [5.794, 0.917, 12.514], [6.537, 6.29, 17.957], [1.577, 9.854, 13.557], [0.92, 3.927, 13.157], [3.995, 10.271, 18.084], [5.687, 2.938, 12.211], [0.751, 1.192, 13.195], [6.276, 9.665, 13.773], [10.484, 8.678, 14.037], [5.205, 6.63, 14.871], [6.898, 10.336, 15.335]]}, "run_times": ["melt and quench of 2 cells with the learned potential PET-MAD, 64 runs (166 atoms): 2,081 to 5,269 s each on 4 vCPUs (AMD EPYC, Intel Xeon).", "r²SCAN relaxation, 128 runs (166 atoms): 111 to 739 s each on 16 vCPUs (AMD EPYC, Intel Xeon).", "HSE06 single point, 4 runs (166 atoms): 415 to 2,049 s each on 16 vCPUs (AMD EPYC, Intel Xeon)."]}